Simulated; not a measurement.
{"formula": "SrRhPdSb2", "space_group": "P4/nmm", "property": "orbital make-up of the electronic states", "method": {"name": "r²SCAN, with Löwdin's projections of the states", "program": "our DFT code", "known_error": "In our tests on 61 crystals, our DFT code and VASP agreed within 0.05 eV on a centre and 1 point on a share nine times in ten, but another choice of orbitals often changes a share by 10 to 60% of itself, and typically moves a centre by 0.1 eV, or by 0.3 for an early metal's d and 0.7 for a metal's p."}, "notes": ["Our DFT code projects the states on free atoms' orbitals, made orthogonal by Löwdin's method, and our own script averages over energy, so counts and shares are approximate.", "A shell's centre is the mean energy of the middle 80% of its filled states, over all its element's atoms, and its marks are the means around their 10% and 90% points. Its count includes its share of the bonds, so a formally empty shell has one too.", "Energies are from the Fermi level, and states are counted down to −12 eV, or −17 for Sb 5s and Sb 5p. A shell may have gaps between its marks, so its centre is a mean and needn't be a level. Weight in a distant band can pull a mark far out, and the centre too.", "Densities of states are of both spins, and are converged to about 5%, except beside narrow peaks and in dips. Those at the Fermi level are averaged over about 0.1 eV, so beside a steep edge they take in its tail.", "The rest of the states lies in shells that aren't named, such as most elements' outer s, or in no orbital, as between the atoms. Most metals' empty p shells aren't projected on, so their neighbours' counts and shares take in part of that weight.", "The empty d shell of Sr is projected on for the shares, and not for the counts.", "The d shell of Sr is wide enough to take in part of the neighbours' states, so its weight at the Fermi level can be too high.", "These states are calculated without spin–orbit coupling, which would split Sb 5p."], "values": {"filled_shells": {"Rh 4d": {"electrons_per_atom": 8.6, "centre_eV": -2.66, "lower_mark_eV": -4.6, "upper_mark_eV": -1.1}, "Pd 4d": {"electrons_per_atom": 9.4, "centre_eV": -3.13, "lower_mark_eV": -4.5, "upper_mark_eV": -1.6}, "Sb 5s": {"electrons_per_atom": 1.6, "centre_eV": -9.92, "lower_mark_eV": -11.1, "upper_mark_eV": -5.1}, "Sb 5p": {"electrons_per_atom": 3.6, "centre_eV": -3.41, "lower_mark_eV": -5.4, "upper_mark_eV": -0.6}}, "states_at_the_fermi_level_per_eV_per_atom": 0.48, "mean_states_per_eV_per_atom_in_ranges_from_the_fermi_level": {"−1.5 to 0 eV": 0.63, "−0.3 to 0 eV": 0.45, "0 to 0.3 eV": 0.52, "0 to 1.5 eV": 0.36}, "shares_at_the_fermi_level_percent": {"Sb 5p": 38, "Rh 4d": 22, "Sr 4d": 16, "Pd 4d": 14, "Sb 5s": 5, "the rest": 7}, "states_at_the_fermi_level_per_eV_per_atom_of_its_element": {"Sr 4d": 0.37, "Rh 4d": 0.52, "Pd 4d": 0.33, "Sb 5s": 0.054, "Sb 5p": 0.45}}, "structure": {"origin_choice": 2, "cell": {"a": 4.678, "c": 10.382}, "sites": [["Sr", "2c", 0.25, 0.25, 0.2467], ["Rh", "2c", 0.25, 0.25, 0.6165], ["Pd", "2a", 0.75, 0.25, 0], ["Sb", "2b", 0.75, 0.25, 0.5], ["Sb", "2c", 0.25, 0.25, 0.8685]], "relaxed_in": "r²SCAN", "starting_structure": "a calculated one from the Open Quantum Materials Database"}, "ground_state": {"method": "r²SCAN", "program": "our DFT code", "energy_above_hull_meV_per_atom": 0, "magnetic_order": "none"}, "notes_on_the_results": {"notes": ["Within 1.5 eV of the Fermi level the density of states, per eV and atom and averaged over about 0.1 eV, is highest (0.78) at −1.10 eV. Within 1.5 eV of the Fermi level it is lowest (0.23) at +1.10 eV."]}, "run_times": {"this_property": ["Our DFT code, r²SCAN single point with density of states, 2 runs (10 atoms, 256 k-points, 1,372-point k-mesh for the density of states): 21 to 24 s each on 16 vCPUs (AMD EPYC).", "Of these, the runs added for the analysis of the shells (methods run: r²SCAN) used 5.6 vCPU-minutes.", "Of these, the runs added for the analysis of the Fermi level (methods run: r²SCAN) used 6.4 vCPU-minutes.", "A calculation may also rest on runs that weren't added for it."]}}